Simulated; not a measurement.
{"formula": "Rb3BrClF", "space_group": "P2_1/m", "property": "spin–orbit splittings at the band edges", "method": {"name": "r²SCAN with spin–orbit coupling", "program": "dft", "known_error": "In our tests on 11 semiconductors with no atom heavier than tellurium, r²SCAN's split-off energies were typically 5% under the measured ones (in Carrier and Wei, arXiv:cond-mat/0403409), while its gaps are usually too narrow, and its spin splittings have had only one test against measurement (Sakano et al., arXiv:1205.3005)."}, "notes": ["The bands, and so the gap, were made self-consistent with spin–orbit coupling, with no atom moved.", "The crystal has an inversion, which with time reversal keeps every level twofold, so no band's spins are split.", "The remaining notes are on the crystal's structure and ground state.", "The gap of a halide in r²SCAN+rVV10 is typically 25 to 35% too narrow, by our tests."], "structure": {"cell": {"a": 7.729, "b": 4.606, "c": 11.131, "beta": 102.16}, "sites": [["Rb", "2e", 0.0423, 0.25, 0.1749], ["Rb", "2e", 0.2037, 0.25, 0.5285], ["Rb", "2e", 0.5637, 0.25, 0.1863], ["Br", "2e", 0.6576, 0.25, 0.6732], ["Cl", "2e", 0.2404, 0.25, 0.9424], ["F", "2e", 0.8744, 0.25, 0.3629]], "relaxed_in": "r²SCAN+rVV10", "starting_structure": "a calculated one from the Alexandria database"}, "values": {"r²SCAN_gap_without_the_coupling_eV": 5.29, "r²SCAN_gap_with_the_coupling_eV": 5.17, "valence_top_at": "Γ", "conduction_bottom_at": "Γ", "valence_spin_splitting_meV": 0, "valence_spin_splitting_coefficient_α_eV_Å": 0, "conduction_spin_splitting_meV": 0, "conduction_spin_splitting_coefficient_α_eV_Å": 0}, "ground_state": {"method": "r²SCAN+rVV10", "program": "dft", "energy_above_hull_meV_per_atom": 27, "magnetic_order": "none"}, "notes_on_the_results": {"notes": ["Without the coupling, neither edge is a threefold level that lies clear of the other bands, so no split-off energy is given."]}, "run_times": {"this_property": ["r²SCAN single point, 2 runs (12 atoms): 13 s (24 k-points) and 29 s (100 k-points) on 4 vCPUs (Intel Xeon).", "r²SCAN single point with band energies (12 atoms, 24 k-points, bands at 68 k-points): 14 s on 16 vCPUs (Intel Xeon).", "r²SCAN single point with band energies (12 atoms, 24 k-points, bands at 5 k-points): 20 s on 4 vCPUs (Intel Xeon).", "r²SCAN+SOC single point with band energies (12 atoms, 24 k-points, with a search for the band edges over many further k-points): 16 s on 16 vCPUs (Intel Xeon).", "Together these used 12 vCPU-minutes."]}}